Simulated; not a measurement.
{"formula": "Rb2O2H2SeCl4", "space_group": "Cmc2_1", "property": "elastic stiffness", "method": {"name": "r²SCAN, from the stresses under strains of about 1% with the atoms relaxed, at 0 K", "program": "dft", "known_error": "In our tests of r²SCAN on semiconductors and insulators without moments, the bulk modulus was typically 6% from the measured one (167 crystals), and the shear modulus 4%, mostly too high (57)."}, "notes": ["The constants are the independent ones, in Voigt's notation, with x along a and y in the plane of a and b.", "The first three moduli are a polycrystal's, as Hill's means of Reuss's and Voigt's bounds, and they give the sound speeds and the Debye temperature. The hydrostatic bulk modulus is a single crystal's, in the limit of zero pressure. The minimum conductivity is Cahill's estimate of what vibrations alone would carry in the same solid fully disordered, at high temperature, and isn't the crystal's.", "An elastically stable crystal can still have unstable vibrations.", "The remaining notes are on the crystal's structure and ground state.", "The gap in r²SCAN is typically 20 to 30% too narrow, by our tests."], "structure": {"cell": {"a": 10.445, "b": 9.981, "c": 9.229}, "sites": [["Rb", "8b", 0.2141, 0.2411, 0], ["O", "4a", 0, 0.04, 0.9975], ["O", "4a", 0, 0.4546, 0.9498], ["H", "4a", 0, 0.0035, 0.4041], ["H", "4a", 0, 0.0331, 0.5663], ["Se", "4a", 0, 0.4876, 0.7785], ["Cl", "4a", 0, 0.2421, 0.7017], ["Cl", "4a", 0, 0.2654, 0.2897], ["Cl", "8b", 0.2376, 0.4955, 0.7492]], "relaxed_in": "r²SCAN", "starting_structure": "a measured one from the Crystallography Open Database"}, "values": {"bulk_modulus_GPa": 15.4, "shear_modulus_GPa": 8.3, "young_modulus_GPa": 21.0, "poisson_ratio": 0.27, "elastically_stable": true, "elastic_constants_GPa": {"C11": 23.1, "C12": 12.1, "C13": 8.4, "C22": 25.9, "C23": 11.9, "C33": 25.8, "C44": 10.5, "C55": 6.9, "C66": 11.0}, "density_g_per_cm3": 2.94, "hydrostatic_bulk_modulus_GPa": 15.3, "bulk_modulus_bounds_GPa": [15.3, 15.5], "shear_modulus_bounds_GPa": [8.0, 8.5], "universal_anisotropy_index": 0.32, "bulk_over_shear_modulus": 1.87, "young_moduli_along_x_y_z_GPa": [17.1, 17.1, 19.9], "linear_compressibilities_along_x_y_z_per_TPa": [26.8, 15.6, 22.8], "longitudinal_sound_speed_km_per_s": 3.0, "transverse_sound_speed_km_per_s": 1.68, "mean_sound_speed_km_per_s": 1.87, "debye_temperature_K": 199, "minimum_lattice_thermal_conductivity_W_per_m_K": 0.45}, "ground_state": {"method": "r²SCAN", "program": "dft", "energy_above_hull_meV_per_atom": 0, "magnetic_order": "none"}, "run_times": {"this_property": ["r²SCAN relaxation in a fixed cell for the elastic constants, 7 runs (22 atoms, 36 k-points): from 17 s (3 steps) to 36 s (7 steps) on 16 vCPUs (AMD EPYC), summing to 3.2 min."]}}